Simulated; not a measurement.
{"formula": "Hf7TiO16", "space_group": "P1", "property": "quasiparticle band gap", "method": {"name": "G₀W₀ from r²SCAN with the DFT code's correction for the incomplete basis, without phonons or spin–orbit coupling, but for the values that name the coupling", "program": "The DFT code, with the basis correction from", "known_error": "In our tests on 28 compounds of Ti, V or Cr, G₀W₀ from r²SCAN with the basis correction and the self-energy's diagonal alone missed 9 measured band gaps by 0.3 eV on average (by 6% in the median) and by 0.9 at worst, and was too wide in 7 and too narrow in 2. It lay from 0.27 eV below to 2.61 eV above the 19 measured optical gaps, which excitons can lower, and differed from them by 32% in the median. Spin–orbit coupling was included in 24 of those tests."}, "notes": ["Whether the gap is direct is left open, since the calculated cell is nearly 2 copies of a smaller one, whose bands it folds together.", "For the gap with spin–orbit coupling, each band edge is moved as the coupling moves it in r²SCAN.", "Excitons absorb light below this gap: by some tens of meV in a covalent semiconductor, by up to several tenths of an eV in an oxide, and by 1 to 4 eV where molecular ions or separate groups, such as NO₂⁻ or VO₄³⁻, hold them."], "values": {"band_gap_eV": 4.93, "gap_type": null, "least_direct_gap_eV": null, "numerical_error_eV": 0.25, "quasiparticle_weight_at_valence_top": 0.77, "quasiparticle_weight_at_conduction_bottom": 0.74, "gap_between_the_same_states_in_r²SCAN_eV": 3.46, "gap_between_the_same_states_with_bare_exchange_eV": null, "band_gap_with_spin_orbit_eV": 4.93}, "structure": {"cell": {"a": 7.06, "b": 7.124, "c": 7.235, "alpha": 118.87, "beta": 119.17, "gamma": 90.49}, "sites": [["Hf", "1a", 0, 0, 0], ["Hf", "1a", 0.0075, 0.5163, 0.0634], ["Hf", "1a", 0.0269, 0.5351, 0.5632], ["Hf", "1a", 0.4781, 0.4805, 0.4979], ["Hf", "1a", 0.4913, 0.5043, 0.9958], ["Hf", "1a", 0.5164, 0.0303, 0.5565], ["Hf", "1a", 0.9709, 0.9864, 0.4948], ["Ti", "1a", 0.5167, 0.0335, 0.071], ["O", "1a", 0.0901, 0.3517, 0.2545], ["O", "1a", 0.1578, 0.5201, 0.8902], ["O", "1a", 0.1704, 0.915, 0.8098], ["O", "1a", 0.2937, 0.1664, 0.6597], ["O", "1a", 0.3516, 0.706, 0.3921], ["O", "1a", 0.3646, 0.1249, 0.3001], ["O", "1a", 0.3793, 0.6273, 0.7487], ["O", "1a", 0.4819, 0.3355, 0.1593], ["O", "1a", 0.5891, 0.8594, 0.2433], ["O", "1a", 0.6491, 0.0246, 0.9026], ["O", "1a", 0.6568, 0.4096, 0.7998], ["O", "1a", 0.8001, 0.6686, 0.6678], ["O", "1a", 0.8363, 0.2129, 0.3938], ["O", "1a", 0.8638, 0.6293, 0.3029], ["O", "1a", 0.8755, 0.1294, 0.7555], ["O", "1a", 0.9851, 0.8443, 0.1669]], "relaxed_in": "r²SCAN", "starting_structure": "an ordered model of a disordered alloy, made by putting other elements into a structure from the Materials Project or the Crystallography Open Database and relaxing it with the learned potential PET-OMat"}, "ground_state": {"method": "r²SCAN", "program": "dft", "energy_above_hull_meV_per_atom": 38, "band_gap_eV": 3.46, "band_gap_with_spin_orbit_eV": 3.45, "magnetic_order": "none"}, "notes_on_the_results": {"notes": ["On 27 k-points, with the screening and the empty bands cut off at 100 eV, G₀W₀'s gap is an unconverged 5.01 eV between the final edge states. Extrapolating the mesh, from 8 and 27 points, changes that by −0.01 eV. The DFT code's own correction for the incomplete basis, taken from two further runs on that finer mesh, one without it and one with it and with the program's own choice of bands and screening cutoff, changes it by −0.07 eV. An edge lies between the mesh's points, where the correction is interpolated. The numerical error is about ±0.25 eV, mostly from the basis. The basis's share of that error isn't measured for this crystal, but is taken as 40% of the correction, and at least 0.25 eV.", "An edge lies at a k-point that only the coarser mesh has, so the gap with bare exchange isn't given.", "The compact d levels of Ti converge very slowly with the basis in GW, so where they form a band edge, the gap rests on the DFT code's correction for that basis, and may be off by a few tenths of an eV. Its accuracy isn't established for Ti, where the error may be larger.", "Spin–orbit coupling changes r²SCAN's gap by under 0.02 eV.", "As is usual, this G₀W₀ takes only the self-energy's diagonal, and linearises the quasiparticle equation. The weights Z are from the runs without the basis correction.", "The DFT code gives the quasiparticle levels and their correction for the basis, and our own scripts extrapolate them in k-points and interpolate them onto a denser mesh of k-points."]}, "run_times": {"this_property": ["G₀W₀@r²SCAN quasiparticle energies with their ground state (24 atoms, 2×2×2 k-mesh, 744 bands, 100 eV screening cutoff): 80 s on 4 vCPUs (AMD EPYC).", "G₀W₀@r²SCAN quasiparticle energies with their ground state (24 atoms, 3×3×3 k-mesh, 744 bands, 100 eV screening cutoff): 2.5 min on 60 vCPUs (Intel Xeon).", "r²SCAN single point with band energies, 2 runs (24 atoms, 48 k-points): 15 s (bands at 14 k-points) and 15 s (bands at 2 k-points) on 16 vCPUs (AMD EPYC).", "G₀W₀@r²SCAN quasiparticle energies without the basis correction, with their ground state (24 atoms, 3×3×3 k-mesh, 744 bands, 100 eV screening cutoff): 42 min on 4 vCPUs (Intel Xeon).", "G₀W₀@r²SCAN quasiparticle energies with the basis correction, with their ground state (24 atoms, 3×3×3 k-mesh, 595 bands, 100 eV screening cutoff): 36 min on 4 vCPUs (Intel Xeon).", "r²SCAN+SOC single point with band energies (24 atoms, 48 k-points, with a search for the band edges over many further k-points): 74 s on 16 vCPUs (AMD EPYC).", "Together these used 8.3 vCPU-hours."]}}